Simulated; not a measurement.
{"formula": "Sr3Ni2Cu4P6", "space_group": "Immm", "property": "relaxed structure and formation energy", "method": {"name": "r²SCAN", "program": "dft", "known_error": "On compounds other than oxides and halides in our tests, it missed measured formation enthalpies by 0.06 eV per atom and volumes by 1.6% on average. Its competing phases and elements may have used any of our builds. Put on one zero, their energies agreed within 0.13 meV per atom in nine of ten, but about one magnetic run in fifty ended in another state."}, "notes": ["A learned potential took the relaxation's first steps, and DFT finished it. No distortion of lower symmetry was looked for, except any that an order of spins or orbitals brings, so the crystal may be unstable against one.", "The hull is built from a list of measured and predicted phases of these elements, in the same method. Most of those were relaxed by a learned potential and then loosely by DFT, which in a few left the potential's cell as it was.", "In our tests the cohesive energies of 22 transition metals missed by 0.4 eV per atom on average, and a compound carries its elements' errors in proportion.", "The states at the Fermi level are averaged over about 0.1 eV.", "A label such as Sr1 counts that element's sites, in the structure's order.", "Our list of phases has no other structure of this formula, so none was compared."], "values": {"formation_energy_eV_per_atom": -0.708, "energy_above_hull_meV_per_atom": 41, "cohesive_energy_eV_per_atom": 4.08, "band_gap_eV": 0.0, "states_at_fermi_level_per_eV_per_atom": 0.37, "unenhanced_sommerfeld_coefficient_mJ_per_K2_per_mol_of_atoms": 0.87, "density_g_per_cm3": 5.42, "volume_Å3_per_atom": 16.75, "magnetic_order": "none", "dimensions_of_bonding": 3, "is_polar": false, "nearest_neighbours_Å": {"Ni–P": 2.29, "P–P": 2.29, "Cu–P": 2.31, "Sr–P": 3.16}, "neighbours": {"Sr1": "8 P at 3.16 Å [SrP₈ cube]", "Sr2": "8 P (4 at 3.18 and 4 at 3.19 Å) [2 more P at 3.71 Å]", "Ni": "4 P (2 at 2.29 and 2 at 2.33 Å) and 4 Cu at 2.76 Å [NiP₄ tetrahedron, angles 108 to 117°]", "Cu": "4 P (2 at 2.31, 1 at 2.36 and 1 at 2.38 Å), 2 Ni at 2.76 Å and 2 Cu at 2.93 Å [CuP₄ tetrahedron, angles 103 to 122°]", "P1": "1 P at 2.29 Å, 2 Ni at 2.33 Å, 2 Cu at 2.36 Å and 4 Sr at 3.19 Å", "P2": "1 Ni at 2.29 Å, 3 Cu (2 at 2.31 and 1 at 2.38 Å) and 4 Sr (2 at 3.16 and 2 at 3.18 Å)"}, "shortest_distances_of_other_pairs_Å": {"Sr–Cu": 3.22, "Sr–Ni": 3.24, "Sr–Sr": 3.75, "Ni–Ni": 3.97}, "lowest_mixture_of_other_formulas": [{"formula": "Sr2Cu3P4", "space_group": "Ibam", "share_of_atoms": 0.6, "formation_energy_eV_per_atom": -0.734, "structure_is_by_analogy": true}, {"formula": "SrNi9P5", "space_group": "P6_3/mmc", "share_of_atoms": 0.222, "formation_energy_eV_per_atom": -0.701, "structure_is_from": "the Materials Project"}, {"formula": "SrCuP", "space_group": "P6_3/mmc", "share_of_atoms": 0.133, "formation_energy_eV_per_atom": -0.958, "structure_is_from": "the Materials Project"}, {"formula": "SrCu3P2", "space_group": "C2/m", "share_of_atoms": 0.044, "formation_energy_eV_per_atom": -0.556, "structure_is_from": "Alexandria"}], "energy_above_that_mixture_meV_per_atom": 41}, "structure": {"cell": {"a": 3.971, "b": 10.603, "c": 11.939}, "sites": [["Sr", "2a", 0, 0, 0], ["Sr", "4i", 0, 0, 0.3144], ["Ni", "4h", 0, 0.2231, 0.5], ["Cu", "8l", 0, 0.2621, 0.1602], ["P", "4g", 0, 0.3922, 0], ["P", "8l", 0, 0.3483, 0.3442]], "relaxed_in": "r²SCAN", "before_relaxation": {"source": "a calculated one, made by putting other elements into a structure from the Materials Project or the Crystallography Open Database and relaxing it with the learned potential PET-OMat", "space_group": "Immm", "cell": {"a": 3.975, "b": 10.761, "c": 11.97}, "sites": [["Sr", "2a", 0, 0, 0], ["Sr", "4i", 0, 0, 0.3123], ["Ni", "4h", 0, 0.2221, 0.5], ["Cu", "8l", 0, 0.2626, 0.1594], ["P", "4g", 0, 0.3931, 0], ["P", "8l", 0, 0.3478, 0.3445]]}}, "notes_on_the_results": {"notes": ["Through its 8 P, Sr1 shares faces with 4 Sr, edges with 4 Sr, 4 Ni and 4 Cu, and corners with 16 Cu. Through its 8 P, Sr2 shares faces with 4 Sr, edges with 4 Sr, 2 Ni and 6 Cu, and corners with 8 Ni and 8 Cu. Through its 4 P, Ni shares edges with 4 Sr and 4 Cu, and corners with 8 Sr, 2 Ni (Ni–P–Ni 117°) and 2 Cu. Through its 4 P, Cu shares edges with 4 Sr, 2 Ni and 2 Cu, and corners with 8 Sr, 1 Ni and 3 Cu (Cu–P–Cu 108 to 119°).", "The formation energy is relative to fcc Sr (ferromagnetic in r²SCAN, unlike the real metal; the moments lower that metal by about 8 meV per Sr atom), ferromagnetic fcc Ni, fcc Cu and black P (measured enthalpies usually start from red P or else from white P, which lies higher).", "No lower state came from starting with parallel or opposed spins."]}, "run_times": {"relaxation_and_ground_state": ["The learned potential PET-OMat, first guess at the structure, which DFT may not use (15 atoms): 6 s on 4 vCPUs (Intel Xeon).", "r²SCAN single point, 13 runs: from 12 s (15 atoms, 40 k-points, spin-polarised) to 3.9 min (30 atoms, 96 k-points, spin-polarised, light settings) on 4 vCPUs, summing to 12 min.", "r²SCAN relaxation (15 atoms, 160 k-points, 4 steps): 59 s on 4 vCPUs (Intel Xeon Platinum 8259CL).", "r²SCAN single point with band energies (15 atoms, 192 k-points, bands at 166 k-points): 32 s on 4 vCPUs (AMD EPYC 9R45).", "Together these used 54 vCPU-minutes."]}}